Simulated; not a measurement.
{"formula": "La5Ge3", "space_group": "P6_3/mcm", "property": "relaxed structure and ground state", "method": {"name": "optB88-vdW", "program": "VASP 6.6.1", "in_general": "The crystal is relaxed with density functional theory in VASP, a plane-wave PAW code, using optB88-vdW, a nonlocal van der Waals functional, with spin. DFT starts from a learned potential's guess (PET-MAD or PET-OMat) where that lies near the starting structure, and from the starting structure too where the guess goes far. A few collinear magnetic orders are tried wherever a moment survives, and the relaxation keeps the starting symmetry unless such an order lowers it. All this is at 0 K, for perfectly ordered crystals, without zero-point energy, spin–orbit coupling or a Hubbard U. VASP gives the energies, forces and stresses, and our own optimiser moves the atoms and the cell, with the stress corrected for the finite cutoff."}, "structure": {"cell": {"a": 8.996, "c": 6.9}, "sites": [["La", "4d", "1/3", "2/3", 0], ["La", "6g", 0.246, 0, 0.25], ["Ge", "6g", 0.6072, 0, 0.25]], "relaxed_in": "optB88-vdW", "starting_structure": "a calculated one from the Materials Project", "before_relaxation": {"space_group": "P6_3/mcm", "cell": {"a": 9.016, "c": 6.963}, "sites": [["La", "4d", "1/3", "2/3", 0], ["La", "6g", 0.2494, 0, 0.25], ["Ge", "6g", 0.6082, 0, 0.25]]}}, "values": {"volume_Å3_per_atom": 30.22, "density_g_per_cm3": 6.27, "formation_energy_eV_per_atom": -0.72, "band_gap_eV": 0.0, "magnetic_order": "none"}, "notes_on_the_results": {"notes": ["Relaxed La₅Ge₃: space group P6_3/mcm, 16 atoms in the primitive cell, 30.22 Å³ per atom, 6.27 g/cm³", "Neighbours: La1 has 6 Ge at 3.26 Å and 8 La (2 at 3.45 and 6 at 3.87 Å). La2 has 5 Ge (2 at 3.09, 1 at 3.25 and 2 at 3.69 Å) and 6 La (2 at 3.83 and 4 at 3.87 Å). Ge has 9 La (7 at 3.09 to 3.26 and 2 at 3.69 Å). The shortest Ge–Ge distance is 3.95 Å.", "Formation energy: −0.720 eV per atom, from double hcp La (space group P6_3/mmc) and Ge (space group Fd-3m).", "Magnetism: no moments. No lower state came from starting with parallel or opposed spins.", "Band gap (optB88-vdW): none, so it is a metal. The density of states at the Fermi level, averaged over about 0.1 eV, is 1.24 per eV per atom."]}, "run_times": {"this_calculation": ["VASP, optB88-vdW single point, 10 runs: from 79 s (16 atoms, 12 k-points, spin-polarised, light settings) to 16 min (32 atoms, 48 k-points, spin-polarised, light settings) on 32 vCPUs, summing to 59 min.", "The learned potential PET-OMat, finite-difference Hessian to precondition DFT's relaxation (16 atoms): 8 s on 4 vCPUs (AMD EPYC).", "VASP, optB88-vdW relaxation (16 atoms, 80 k-points, 4 steps): 10 min on 32 vCPUs (AMD EPYC).", "VASP, optB88-vdW single point with band energies (16 atoms, 150 k-points, bands at 35 k-points): 14 min on 32 vCPUs (AMD EPYC).", "Together these used 44 vCPU-hours."]}}